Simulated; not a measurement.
{"formula": "Pd14AuGe", "space_group": "Amm2", "property": "magnetic ground state among collinear orders", "method": {"name": "r²SCAN", "program": "dft", "known_error": "On metals with no moment on V to Ni or in an f shell in our tests, it told rightly whether a magnet has a net moment or is an antiferromagnet in 4 of 7, gave moments to 7 of 18 that have no magnetic order, and made weak magnets' moments several times too large. Its competing phases and elements may have used any of our builds. Put on one zero, their energies agreed within 0.13 meV per atom in nine of ten, but about one magnetic run in fifty ended in another state."}, "notes": ["The moments are spins alone, and a site's is that within a sphere whose radius is about 0.4 of its atom's shortest bond.", "A label such as Pd1 counts that element's sites, in the structure's order.", "The values with spin–orbit coupling rest on a further run, with no atom moved and the spins started along c. All the others leave it out."], "caution": "Some of these results are doubtful; see the notes after them.", "values": {"magnetic_order": "ferromagnetic", "kind_of_order_is_decided_in_this_method": false, "net_moment_μB_per_formula_unit": 3.3, "magnetisation_T": 0.16, "site_moments_μB": {"Pd1": 0.33, "Pd2": 0.29, "Pd3": 0.26, "Pd4": 0.23, "Pd5": 0.36, "Pd6": 0.14, "Pd7": 0.21}, "spin_polarisation_at_fermi_level_percent": -57, "with_spin_orbit": {"sizes_of_spin_moments_μB": {"Pd": {"from": 0.11, "to": 0.3}}, "net_spin_moment_μB_per_formula_unit": 2.68}, "without_it_on_the_same_k_points": {"sizes_of_spin_moments_μB": {"Pd": {"from": 0.13, "to": 0.34}}, "net_spin_moment_μB_per_formula_unit": 3.08}, "list_of_orders": [{"order": "parallel spins", "energy_meV_per_magnetic_atom": 0}, {"order": "spins opposed in all of the Pd4–Pd4 pairs at 4.45 Å", "energy_meV_per_magnetic_atom": 2.0}, {"order": "no moments", "energy_meV_per_magnetic_atom": 6.1}]}, "structure": {"cell": {"a": 9.067, "b": 5.578, "c": 9.546}, "sites": [["Pd", "2a", 0, 0, 0], ["Pd", "2a", 0, 0, 0.5006], ["Pd", "4c", 0.2459, 0, 0.1677], ["Pd", "4c", 0.2543, 0, 0.67], ["Pd", "4d", 0, 0.2488, 0.7507], ["Pd", "4e", 0.5, 0.248, 0.0841], ["Pd", "8f", 0.252, 0.2469, 0.9178], ["Au", "2b", 0.5, 0, 0.3331], ["Ge", "2b", 0.5, 0, 0.836]], "relaxed_in": "r²SCAN", "starting_structure": "a calculated one from the Alexandria database"}, "ground_state": {"method": "r²SCAN", "program": "dft", "energy_above_hull_meV_per_atom": 60}, "notes_on_the_results": {"notes": ["By their coarse meshes of k-points, the list's energies can be several meV off.", "The polarisation is averaged over about 0.1 eV, and is negative since it favours the minority spin.", "The magnetic order is undecided, since the lowest states are too close to rank with confidence. One of them has opposed spins and no net moment, and the values are for another. DFT often gives a metal weak moments that the real one lacks, so this one's may not be real.", "This is the lowest state found from 11 collinear starts. The list's distances and energies, per magnetic atom, are from rougher runs with fewer k-points, on the structure relaxed from parallel spins. With the full k-points, and relaxed only where that promised a gain, the best other state lies 2.2 meV per magnetic atom higher. The atoms that count as magnetic here are 6/7 of the Pd."]}}